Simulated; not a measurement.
{"formula": "Ga2TeSeS", "space_group": "Cc", "property": "refractive index and optical absorption", "method": {"name": "r²SCAN+rVV10 by independent particles, moved to HSE06's gap, without excitons, local fields, phonons or spin–orbit coupling", "program": "dft", "known_error": "In our tests on 54 crystals with direct gaps over 1.2 eV, it missed the refractive index measured below the gap by 3% on average, while Abbe numbers were about a quarter too high, and absorption near the edge was often only half the measured."}, "notes": ["If p, d or f levels of Te form a band edge, spin–orbit coupling mixes them, which can shrink the spread between polarisations.", "The onsets share the error of HSE06's gap. In our tests on 150 semiconductors to which it gave 1 to 4 eV, HSE06 missed the measured gap by 0.3 eV on average, and was up to about 1 eV too narrow in ionic ones.", "The remaining notes are on the crystal's structure and ground state.", "Without spin–orbit coupling, a narrow gap in r²SCAN+rVV10 of a compound of Sb, Te, Hg or Tl can be too wide as well as too narrow."], "caution": "Some of these results are doubtful; see the notes after them.", "values": {"refractive_index_at_long_wavelengths": 2.78, "electronic_permittivity": 7.72, "refractive_index_at_589_nm": 3.09, "refractive_index_at_589_nm_by_polarisation": {"at 23° from a": 2.92, "along b": 3.18, "at 53° from c": 3.17}, "birefringence_at_long_wavelengths": 0.174, "birefringence_at_589_nm": 0.251, "abbe_number": null, "onset_of_direct_absorption_at_1_per_μm_eV": 1.5, "onset_above_band_gap_eV": 0.14, "onset_of_direct_absorption_at_10_per_μm_eV": 2.5, "direct_absorption_at_589_nm_per_μm": 6.4, "efficiency_of_an_ideal_solar_cell_0.5_μm_thick_by_direct_absorption_percent": 27.0}, "structure": {"cell": {"a": 11.77, "b": 7.037, "c": 7.201, "beta": 120.04}, "sites": [["Ga", "4a", 0, 0.0655, 0], ["Ga", "4a", 0.1703, 0.4133, 0.4928], ["Te", "4a", 0.2201, 0.1005, 0.6913], ["Se", "4a", 0.0339, 0.4071, 0.103], ["S", "4a", 0.3707, 0.427, 0.126]], "relaxed_in": "r²SCAN+rVV10", "starting_structure": "a calculated one from the Open Quantum Materials Database"}, "ground_state": {"method": "r²SCAN+rVV10", "program": "dft", "energy_above_hull_meV_per_atom": 54, "magnetic_order": "none"}, "notes_on_the_results": {"notes": ["Every transition is moved up by 0.41 eV, which makes the least direct gap 1.40 eV, as in HSE06. The band gap in HSE06 is 1.35 eV, and without phonons nothing is absorbed between the two.", "The transition across r²SCAN+rVV10's least direct gap, at Γ, is allowed: its Kane energy 2|p|²/m is 1.59 eV, as a mean over polarisations.", "Some polarisation reaches 1 per μm at 1.41 eV, and at 1.96 eV all of them do, a spread of 0.55 eV. The first polarisation lies at 6° from c and the last nearly perpendicular to the bc plane, 87° apart.", "Up to 8 eV, the mean ε₂, smoothed by 0.1 eV, has a peak of 11 at 5.7 eV.", "Light of 589 nm lies above the direct gap, so the index there is the real part of a complex one, which we haven't tested and which can change fast with the wavelength. The mean index rises by 0.0206 from 656 to 486 nm, for an Abbe number of 101.2, which doesn't count, since the crystal absorbs at or near those wavelengths.", "Sunlight (AM1.5G) offers 34.5 mA/cm² above the band gap of 1.35 eV, of which a film 500 nm thick on a mirror, with no reflection at its front, absorbs 27.9. With only the radiative loss of a perfect absorber with that gap, a film's efficiency would be 27.0%."]}, "run_times": {"this_property": ["HSE06 single point with band energies (10 atoms, 60 k-points, bands at 4 k-points): 61 s on 16 vCPUs (Intel Xeon).", "r²SCAN+rVV10 single point with independent-particle optics (10 atoms, 5×5×5 k-mesh, 112 bands, k·p interpolation between the k-points): 71 s on 4 vCPUs (Intel Xeon).", "r²SCAN+rVV10 single point with independent-particle optics (10 atoms, 5×5×5 k-mesh, 1 k-point for the optics, 16 empty bands): 84 s on 4 vCPUs (Intel Xeon).", "Together these used 27 vCPU-minutes."]}}